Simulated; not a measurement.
{"formula": "Li4Ca3Ge2N6", "space_group": "C2/m", "property": "electric field gradients and quadrupole couplings", "method": {"name": "r²SCAN", "program": "dft", "known_error": "In our tests on 74 crystals, 83 quadrupole couplings of various elements lay typically 10% from the measured ones, and within 25% four times in five, though small ones can be far off."}, "notes": ["The gradients are for atoms at rest. Vzz is the tensor's principal value of largest size. A coupling is the size of eQVzz/h, for the isotope's tabulated quadrupole moment Q (Stone, IAEA, INDC(NDS)-0833, 2021). A site's number counts its element's sites in the structure's order.", "The remaining notes are on the crystal's structure and ground state.", "The gap in r²SCAN is typically 20 to 30% too narrow, by our tests."], "caution": "Some of these results are doubtful; see the notes after them.", "values": {"sites": {"Li": {"Vzz_1e21_V_per_m2": 0.2, "asymmetry": 0.19, "isotope": "7Li", "quadrupole_coupling_size_MHz": 0.196, "highest_NQR_line_MHz": 0.098}, "Ca1": {"Vzz_1e21_V_per_m2": -3.23, "asymmetry": 0.59, "isotope": "43Ca", "quadrupole_coupling_size_MHz": 3.19, "highest_NQR_line_MHz": 0.658}, "Ca2": {"Vzz_1e21_V_per_m2": -6.09, "asymmetry": 0.44, "isotope": "43Ca", "quadrupole_coupling_size_MHz": 6.0, "highest_NQR_line_MHz": 1.26}, "Ge": {"Vzz_1e21_V_per_m2": -10.9, "asymmetry": 0.87, "isotope": "73Ge", "quadrupole_coupling_size_MHz": 51.9, "highest_NQR_line_MHz": 8.08}, "N1": {"Vzz_1e21_V_per_m2": -3.88, "asymmetry": 0.18, "Vzz_axis": "along b", "isotope": "14N", "quadrupole_coupling_size_MHz": 1.92, "highest_NQR_line_MHz": 1.52}, "N2": {"Vzz_1e21_V_per_m2": 3.5, "asymmetry": 0.55, "Vzz_axis": "along its bonds to Ge and Li", "isotope": "14N", "quadrupole_coupling_size_MHz": 1.73, "highest_NQR_line_MHz": 1.54}}}, "structure": {"cell": {"a": 5.809, "b": 10.098, "c": 6.052, "beta": 91.64}, "sites": [["Li", "8j", 0.1392, 0.3211, 0.875], ["Ca", "2a", 0, 0, 0], ["Ca", "4h", 0, 0.1789, 0.5], ["Ge", "4i", 0.3823, 0, 0.6779], ["N", "4i", 0.2871, 0, 0.3573], ["N", "8j", 0.2183, 0.3459, 0.2031]], "relaxed_in": "r²SCAN", "starting_structure": "a calculated one from the Open Quantum Materials Database"}, "ground_state": {"method": "r²SCAN", "program": "dft", "energy_above_hull_meV_per_atom": 0, "magnetic_order": "none"}, "notes_on_the_results": {"notes": ["By Löwdin's projections, N1's p orbital along the axis of Vzz holds 1.61 electrons, and the two across it 1.40 each on average; N2's p orbital along the axis of Vzz holds 1.40 electrons, and the two across it 1.59 each on average. These counts move charge from anions to cations, so they compare only between sites with like neighbours, and to about 0.03 electron. In our tests such counts followed large changes of a gradient, but not always those of about 10%.", "Where the asymmetry is near 1, Vzz's sign and axis say little."]}, "run_times": {"this_property": ["r²SCAN single point with electric field gradients (15 atoms, 240 k-points): 10 s on 16 vCPUs (Intel Xeon).", "r²SCAN single point (15 atoms, 240 k-points): 5 s on 16 vCPUs (AMD EPYC).", "Together these used 4.0 vCPU-minutes."]}}